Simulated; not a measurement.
{"formula": "HfPt3", "space_group": "Pm-3m", "property": "optical response and colour of a metal", "method": {"name": "r²SCAN", "program": "dft", "known_error": "In our tests on 21 metals, its reflectance near 633 nm missed the measured one by 4 percentage points in the median, but by 19 to 28 in copper, TiN and AuAl₂, and in an earlier test by 38 in VN."}, "notes": ["The spectrum is that of independent particles, without local fields or spin–orbit coupling. The free electrons' damping isn't calculated, but taken as 0.1 eV. The transitions between bands are smeared by 0.1 eV, and their lifetimes, which would smooth peaks and dips, are left out.", "A reflectance is a flat surface's at normal incidence, and the colour is that of its mirror reflection in daylight. They and ε are means over polarisations. The film is free-standing and has that mean ε, and the sunlight is AM1.5G. The sphere is far smaller than the wavelength, and a value for a range is a mean over photon energy. The dip is the lowest clear local minimum from 390 to 750 nm, and its place is only rough.", "The lowest plasmon is taken as the first energy at which ε₁ rises through zero with an ε₂ under 2, or under 5 if that zero is sharp. The strongest peak of energy loss can lie far higher. Over 8 eV ε₁ often grazes zero, so the plasmon can be many eV wide, and another zero could have counted. Its energy hasn't been tested against measurement."], "structure": {"cell": {"a": 4.007}, "sites": [["Hf", "1a", 0, 0, 0], ["Pt", "3c", 0, 0.5, 0.5]], "relaxed_in": "r²SCAN", "starting_structure": "a calculated one from the Open Quantum Materials Database"}, "values": {"unscreened_plasma_energy_of_free_electrons_eV": 2.32, "lowest_plasmon_eV": 13.57, "interband_onset_eV": 0.86, "reflectance_percent": {"450 nm": 58, "550 nm": 52, "633 nm": 64, "650 nm": 64}, "permittivity_at_633_nm": {"ε1": 12, "ε2": 47}, "dip_in_reflectance": {"wavelength_nm": 520, "reflectance_percent": 51}, "interband_ε2": {"0.5 eV": 0.0, "0.75 eV": 0.07, "1 eV": 4.1, "1.25 eV": 14, "1.5 eV": 23, "2 eV": 42, "3 eV": 32, "5 eV": 9.9}, "colour_CIELAB": {"L*": 79, "a*": 8, "b*": -2, "C*": 9}, "sunlight_absorbed_by_an_opaque_piece_percent": 45, "daylight_through_a_10_nm_film_percent": 15, "absorption_of_a_small_sphere_in_water_um2_per_um3": {"400 to 700 nm": 6.8, "700 to 1350 nm": 1.1}, "mean_interband_ε2_from_800_to_2500_nm": 8.0}, "ground_state": {"method": "r²SCAN", "program": "dft", "energy_above_hull_meV_per_atom": 0, "magnetic_order": "none"}, "notes_on_the_results": {"notes": ["The mean ε₁ first rises through zero at 0.40 eV, but with an ε₂ of 7.7 that is too damped to count as a plasmon. The lowest zero that is sharp, or has little loss, is the plasmon at 13.57 eV.", "Up to 8 eV, the mean ε₂ of the transitions between bands has local peaks of 49 at 1.9 eV, 34 at 2.8 eV and 22 at 4.4 eV. It first reaches 1 at 0.86 eV. A clear window, in which it stays under 1 just above the plasmon, is looked for only where the plasmon lies under 5 eV.", "Between 0.5 and 5 eV, a small sphere of it in water absorbs with its most prominent peak at 3.97 eV, where its cross-section for each volume is 25 μm² per μm³ and ε is −0.39 + 16i. By 5 eV that cross-section has risen further, to 45. The sphere's plasmon needs ε₁ near −3.5 and a small ε₂."]}, "run_times": {"this_property": ["r²SCAN single point with independent-particle optics (4 atoms, 11×11×11 k-mesh, 83 bands, k·p interpolation between the k-points): 38 s on 4 vCPUs (Intel Xeon)."]}}